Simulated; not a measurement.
{"formula": "Cs2MgI3Br", "space_group": "Immm", "property": "refractive index and optical absorption", "method": {"name": "r²SCAN with spin–orbit coupling, by independent particles, with the shift that would give HSE06's gap without the coupling, and without excitons, local fields or phonons", "program": "dft", "known_error": "In our tests it missed 15 measured gaps of compounds of Tl, Pb or Bi by 0.4 eV on average, mostly too low, and eight refractive indices were 4% too high."}, "notes": ["Each transition is smeared by 0.1 eV, which limits how well an onset is placed.", "The onsets share the error of HSE06's gap. In our tests on 150 semiconductors to which it gave 1 to 4 eV, HSE06 missed the measured gap by 0.3 eV on average, and was up to about 1 eV too narrow in ionic ones.", "The remaining notes are on the crystal's structure and ground state.", "The gap of a halide in r²SCAN+rVV10 is typically 25 to 35% too narrow, by our tests.", "With spin–orbit coupling a gap in r²SCAN+rVV10 is usually too narrow, so it needn't be nearer the real one than the gap without."], "structure": {"cell": {"a": 5.401, "b": 5.791, "c": 18.826}, "sites": [["Cs", "4i", 0, 0, 0.3588], ["Mg", "2a", 0, 0, 0], ["I", "2d", 0.5, 0, 0.5], ["I", "4i", 0, 0, 0.1563], ["Br", "2b", 0, 0.5, 0.5]], "relaxed_in": "r²SCAN+rVV10", "starting_structure": "a calculated one from the Alexandria database"}, "values": {"refractive_index_at_long_wavelengths": 1.84, "electronic_permittivity": 3.4, "refractive_index_at_589_nm": 1.89, "refractive_index_at_589_nm_by_polarisation": {"along a": 1.87, "along b": 1.9, "along c": 1.91}, "birefringence_at_long_wavelengths": 0.036, "birefringence_at_589_nm": 0.045, "abbe_number": 24, "onset_of_direct_absorption_at_1_per_μm_eV": 3.83, "onset_above_band_gap_eV": 0.08, "onset_of_direct_absorption_at_10_per_μm_eV": 5.26, "direct_absorption_at_589_nm_per_μm": 0, "efficiency_of_an_ideal_solar_cell_0.5_μm_thick_by_direct_absorption_percent": 0.2}, "ground_state": {"method": "r²SCAN+rVV10", "program": "dft", "energy_above_hull_meV_per_atom": 21, "magnetic_order": "none"}, "notes_on_the_results": {"notes": ["Every transition is moved up by 0.31 eV, which without the coupling would make the least direct gap 4.08 eV, as in HSE06. The coupling narrows r²SCAN's least direct gap by 0.30 eV, to 3.46 eV, which the shift makes 3.77 eV. It narrows r²SCAN's band gap by 0.18 eV, and the same change turns the 3.94 eV in HSE06 into 3.76 eV.", "Some polarisation reaches 1 per μm at 3.80 eV, and at 3.91 eV all of them do, a spread of 0.11 eV. By axis, it is first reached at 3.91 eV along a, 3.83 eV along b and 3.80 eV along c.", "Up to 11 eV, the mean ε₂, smoothed by 0.1 eV, has a peak of 6.2 at 7.4 eV.", "Without the coupling, by the same functional and shift, absorption would reach 1 per μm at 4.10 eV, which is 0.16 eV above its band gap of 3.94 eV; the spread between polarisations would be 0.10 eV; the index at 589 nm would be 1.89; the Abbe number would be 25.0; a film's efficiency would be 0.0%."]}, "run_times": {"this_property": ["r²SCAN single point, 2 runs (7 atoms): 11 s (36 k-points) and 30 s (147 k-points) on 4 vCPUs (Intel Xeon).", "r²SCAN single point with band energies, 2 runs (7 atoms, 36 k-points): 19 s (bands at 16 k-points) and 22 s (bands at 63 k-points) on 4 vCPUs (Intel Xeon).", "HSE06 single point with band energies (7 atoms, 25 k-points, bands at 7 k-points): 14 s on 16 vCPUs (Intel Xeon).", "r²SCAN+SOC single point with band energies (7 atoms, 36 k-points, with a search for the band edges over many further k-points): 10 s on 16 vCPUs (Intel Xeon).", "r²SCAN+SOC single point with independent-particle optics (7 atoms, 128 k-points, 3,456-point k-mesh for the optics, 186 bands): 6.6 min on 16 vCPUs (AMD EPYC).", "r²SCAN single point with independent-particle optics (7 atoms, 128 k-points, 3,456-point k-mesh for the optics, 93 bands): 48 s on 16 vCPUs (AMD EPYC).", "r²SCAN single point with independent-particle optics (7 atoms, 64 k-points, 93 bands, k·p interpolation between the k-points): 1.7 min on 4 vCPUs (Intel Xeon).", "Together these used 2.3 vCPU-hours."]}}